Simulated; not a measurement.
{"material": "amorphous Si₀.₅Sr₀.₅O₁.₀₉N₀.₂₇ on GaN", "family": "amorphous insulators on GaN and silicon carbide", "design": {"channel": "GaN", "host": "Si", "guest": "Sr", "share": 0.5, "nitrogen": 0.2}, "what": "band alignment of amorphous Si₀.₅Sr₀.₅O₁.₀₉N₀.₂₇ on GaN(0001)", "method": "The line-up is the mean of 10 stacks in r²SCAN, and the insulator's edges are the median of 5 vibrating cells in dielectric-dependent PBE0. All were quenched with the learned potential PET-MAD. The channel's edges are HSE06's, with spin–orbit coupling. The code is our DFT code, but for the channel's lattice and spin–orbit shift and the permittivity, which are VASP's. The interfaces are abrupt, with no interlayer. A stack has a gap if r²SCAN gives it over 0.3 eV at its one k-point. The others are averaged in, and the barriers are unsound if they are the majority. VASP is version 6.6.1, in our patched build r9 for the channel, and its unpatched build for the permittivity. Stacks and cells of the glass are tested by their structures, with limits of our own, and those that fail are left out of the means. A stack fails if no chain of bonds leads through its insulator, if it holds a molecule of N₂, or if it partly crystallised. A cell of the glass fails for either of the last two reasons, and also counts as partly crystallised if neighbouring cations' bond-order vectors q₆ overlap by over 0.5 on average. One with a bond between two anions is also run in r²SCAN on 2×2×2 k-points, and fails unless it has a gap of at least 0.5 eV there. Any that fail several tests are counted under only one. The method's own check against measurements was made without these tests. In 1 of the 10 stacks that count, the film has a bond between two anions. The optical permittivity is from r²SCAN in VASP.", "check_against_measurements": {"summary": "Barriers for holes were compared with 18 photoemission values from three groups, mostly of simple oxides on GaN. A change of insulator within one group's values was 0.63 eV off, against 1.03 eV for predicting no change, but among the metal oxides alone it was hardly better than predicting no change. Barriers for electrons failed the same check (1.6 eV off, no better than no change), and oxynitrides, the interface's own dipole and the other properties are unchecked.", "properties": {"barrier for holes": {"bar": "missed, with an error in a change of 0.63 eV, where 0.5 was allowed and predicting no change gives 1.03", "least_change_taken_as_resolved": "0.65 eV"}}, "failed": {"barrier for electrons": "an error in a change of 1.63 eV, against a bar of 0.50 and 1.60 for predicting no change"}}, "known_limit": "Against 12 measured cases on GaN and SiC, ten of this method's conduction edges were within about 0.8 eV, as often high as low. MgO's was about 3 eV too low, and that of an oxide of Al and Ti 1.5 eV too high. So a change in the barrier for electrons between insulators was no better than predicting none.", "caveats": ["By our own rule, a cell is partly crystallised if its cations' strongest Bragg peak is over half a perfect crystal's. Glassy ones have 0.15 to 0.4 of it, and some lie between.", "The hybrid's gaps of these glasses can miss those of real films by about 2 eV either way. Silica's is 9.9 eV against a measured 8.9 (Afanas'ev and Stesmans, 2000), and MgO's barriers on GaN are 2.3 eV for holes and 0.1 for electrons, against a measured 1.2 and 2.8 (Supardan and colleagues, 2019)."], "against_photoemission": "This very pair wasn't compared. In the check's SiO₂ on GaN, the barrier for holes is within 0.1 eV of the median of 2 series of measurements (whose values span 1.2 eV). Nitrogen moves the valence edge, and this design may miss by another amount.", "percent_of_stacks_with_a_gap": 70.0, "channel_gap_ev": 3.154, "values": {"electron_barrier_ev": 2.146, "hole_barrier_ev": 0.407, "insulator_gap_ev": 5.707, "density_g_cm3": 3.588, "optical_permittivity": 2.872}, "standard_errors_of_sampling": {"electron_barrier_ev": 0.256, "hole_barrier_ev": 0.221, "insulator_gap_ev": 0.188, "density_g_cm3": 0.028, "optical_permittivity": 0.025}, "tests_of_the_structures": {"stacks": {"calculated": 10, "passed": 10}, "cells_of_the_glass": {"calculated": 6, "passed": 5, "with_too_small_a_gap": 1}}, "definitions": "The barrier for holes is the channel's valence edge less the insulator's, and that for electrons is the insulator's conduction edge less the channel's. By our own rule, the glass's valence edge passes over one filled level for every 20 anions, which in oxides usually puts it 0.2 to 0.7 eV under the highest, and with nitrogen can put it further. Its conduction edge passes over up to as many empty levels that are spread over fewer than ten atoms.", "run_times": ["r²SCAN and HSE06 on the channel's crystal in our DFT code (4 atoms): 11 s on 16 vCPUs (Intel Xeon).", "melt, quench and vibrations of the glass with PET-MAD, 6 runs (109 atoms): 3,058 to 3,167 s each on 4 vCPUs (AMD EPYC).", "r²SCAN relaxation of the glass in our DFT code, 6 runs (109 atoms): 121 to 418 s each on 16 vCPUs (AMD EPYC, Intel Xeon).", "levels of the glass in our DFT code, once with HSE06 and twice with dielectric-dependent PBE0, 6 runs (109 atoms): 290 to 366 s each on 16 vCPUs (Intel Xeon).", "melt and quench of the insulator on the channel with PET-MAD, 10 runs (294 atoms): 834 to 1,782 s each on 16 vCPUs (AMD EPYC, Intel Xeon).", "r²SCAN relaxation of the stack in our DFT code, 10 runs (384 atoms): 383 to 1,456 s each on 16 vCPUs (Intel Xeon).", "r²SCAN bands of the glass on 2×2×2 k-points in our DFT code (109 atoms): 46 s on 16 vCPUs (Intel Xeon)."]}